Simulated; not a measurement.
{"formula": "SrMg2Au4Al", "space_group": "R-3m", "property": "orbital make-up of the electronic states", "method": {"name": "r²SCAN, with Löwdin's projections of the states", "program": "our DFT code", "known_error": "In our tests on 61 crystals, our DFT code and VASP agreed within 0.05 eV on a centre and 1 point on a share nine times in ten, but another choice of orbitals often changes a share by 10 to 60% of itself, and typically moves a centre by 0.1 eV, or by 0.3 for an early metal's d and 0.7 for a metal's p."}, "notes": ["Our DFT code projects the states on free atoms' orbitals, made orthogonal by Löwdin's method, and our own script averages over energy, so counts and shares are approximate.", "A shell's centre is the mean energy of the middle 80% of its filled states, over all its element's atoms, and its marks are the means around their 10% and 90% points. Its count includes its share of the bonds, so a formally empty shell has one too.", "Energies are from the Fermi level, and states are counted down to −12 eV, or −17 for Al 3p. A shell may have gaps between its marks, so its centre is a mean and needn't be a level. Weight in a distant band can pull a mark far out, and the centre too.", "Densities of states are of both spins, and are converged to about 5%, except beside narrow peaks and in dips. Those at the Fermi level are averaged over about 0.1 eV, so beside a steep edge they take in its tail.", "The empty d shell of Sr is projected on for the shares, and not for the counts.", "The d shell of Sr is wide enough to take in part of the neighbours' states, so its weight at the Fermi level can be too high.", "These states are calculated without spin–orbit coupling, which would split Au 5d."], "caution": "Some of these results are doubtful; see the notes after them.", "values": {"filled_shells": {"Au 5d": {"electrons_per_atom": 9.8, "centre_eV": -5.13, "lower_mark_eV": -6.4, "upper_mark_eV": -4.0}, "Al 3p": {"electrons_per_atom": 2.9, "centre_eV": -4.26, "lower_mark_eV": -7.5, "upper_mark_eV": -0.5}}, "states_at_the_fermi_level_per_eV_per_atom": 0.4, "mean_states_per_eV_per_atom_in_ranges_from_the_fermi_level": {"−1.5 to 0 eV": 0.31, "−0.3 to 0 eV": 0.31, "0 to 0.3 eV": 0.35, "0 to 1.5 eV": 0.35}, "shares_at_the_fermi_level_percent": {"Sr 4d": 26, "Al 3p": 19, "Au 5d": 10, "the rest": 45}, "states_at_the_fermi_level_per_eV_per_atom_of_its_element": {"Sr 4d": 0.83, "Au 5d": 0.08, "Al 3p": 0.62}}, "structure": {"cell": {"a": 4.519, "c": 28.086}, "sites": [["Sr", "3a", 0, 0, 0], ["Mg", "6c", 0, 0, 0.2369], ["Au", "6c", 0, 0, 0.1364], ["Au", "6c", 0, 0, 0.4052], ["Al", "3b", 0, 0, 0.5]], "relaxed_in": "r²SCAN", "starting_structure": "a calculated one from the Alexandria database"}, "ground_state": {"method": "r²SCAN", "program": "our DFT code", "energy_above_hull_meV_per_atom": 87, "magnetic_order": "none"}, "notes_on_the_results": {"notes": ["Within 1.5 eV of the Fermi level the density of states, per eV and atom and averaged over about 0.1 eV, is highest (0.40) at the Fermi level. Within 1.5 eV of the Fermi level it is lowest (0.24) at −0.95 eV.", "The rest of the states lies in shells that aren't named, such as most elements' outer s, or in no orbital, as between the atoms. At the Fermi level it is so large that the named shells are a poor description. Most metals' empty p shells aren't projected on, so their neighbours' counts and shares take in part of that weight."]}, "run_times": {"this_property": ["Our DFT code, r²SCAN single point with density of states, 2 runs (8 atoms, 9×9×9 k-mesh, 17×17×17 k-mesh for the density of states): 17 to 35 s each on 16 vCPUs.", "Of these, the runs added for the analysis of the shells (methods run: r²SCAN) used 4.5 vCPU-minutes.", "Of these, the runs added for the analysis of the Fermi level (methods run: r²SCAN) used 9.3 vCPU-minutes.", "A calculation may also rest on runs that weren't added for it."]}}